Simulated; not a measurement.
{"formula": "Y2TaRu5Si2", "space_group": "P4/mbm", "property": "orbital make-up of the electronic states", "method": {"name": "r²SCAN, with Löwdin's projections of the states", "program": "our DFT code", "known_error": "In our tests on 61 crystals, our DFT code and VASP agreed within 0.05 eV on a centre and 1 point on a share nine times in ten, but another choice of orbitals often changes a share by 10 to 60% of itself, and typically moves a centre by 0.1 eV, or by 0.3 for an early metal's d and 0.7 for a metal's p."}, "notes": ["Our DFT code projects the states on free atoms' orbitals, made orthogonal by Löwdin's method, and our own script averages over energy, so counts and shares are approximate.", "A shell's centre is the mean energy of the middle 80% of its filled states, over all its element's atoms, and its marks are the means around their 10% and 90% points. Its count includes its share of the bonds, so a formally empty shell has one too.", "Energies are from the Fermi level, and states are counted down to −12 eV, or −17 for Y 4d, Ta 5d and Si 3p. A shell may have gaps between its marks, so its centre is a mean and needn't be a level. Weight in a distant band can pull a mark far out, and the centre too.", "Densities of states are of both spins, and are converged to about 5%, except beside narrow peaks and in dips. Those at the Fermi level are averaged over about 0.1 eV, so beside a steep edge they take in its tail.", "The rest of the states lies in shells that aren't named, such as most elements' outer s, or in no orbital, as between the atoms. Most metals' empty p shells aren't projected on, so their neighbours' counts and shares take in part of that weight.", "The d shell of Y is wide enough to take in part of the neighbours' states, so its weight in the filled states and at the Fermi level can be too high.", "These states are calculated without spin–orbit coupling, which would split Ta 5d."], "structure": {"cell": {"a": 10.025, "c": 3.21}, "sites": [["Y", "4g", 0.1737, 0.6737, 0], ["Ta", "2a", 0, 0, 0], ["Ru", "2c", 0, 0.5, 0.5], ["Ru", "8j", 0.0677, 0.2084, 0.5], ["Si", "4g", 0.3744, 0.8744, 0]], "relaxed_in": "r²SCAN", "starting_structure": "a calculated one from the Alexandria database"}, "values": {"filled_shells": {"Y 4d": {"electrons_per_atom": 2.1, "centre_eV": -2.35, "lower_mark_eV": -5.8, "upper_mark_eV": -0.6}, "Ta 5d": {"electrons_per_atom": 3.6, "centre_eV": -2.57, "lower_mark_eV": -4.3, "upper_mark_eV": -0.9}, "Ru 4d": {"electrons_per_atom": 7.5, "centre_eV": -2.32, "lower_mark_eV": -4.6, "upper_mark_eV": -0.7}, "Si 3p": {"electrons_per_atom": 2.6, "centre_eV": -4.02, "lower_mark_eV": -5.8, "upper_mark_eV": -1.3}}, "states_at_the_fermi_level_per_eV_per_atom": 0.3, "mean_states_per_eV_per_atom_in_ranges_from_the_fermi_level": {"−1.5 to 0 eV": 1.02, "−0.3 to 0 eV": 0.58, "0 to 0.3 eV": 0.17, "0 to 1.5 eV": 0.31}, "shares_at_the_fermi_level_percent": {"Ru 4d": 44, "Y 4d": 14, "Si 3p": 12, "Ta 5d": 8, "the rest": 22}, "states_at_the_fermi_level_per_eV_per_atom_of_its_element": {"Y 4d": 0.21, "Ta 5d": 0.23, "Ru 4d": 0.27, "Si 3p": 0.19}}, "ground_state": {"method": "r²SCAN", "program": "our DFT code", "energy_above_hull_meV_per_atom": 0, "magnetic_order": "none"}, "notes_on_the_results": {"notes": ["Within 1.5 eV of the Fermi level the density of states, per eV and atom and averaged over about 0.1 eV, is highest (1.56) at the lower end of that range. Within 1.5 eV of the Fermi level it is lowest (0.10) at +0.75 eV."]}, "run_times": {"this_property": ["Our DFT code, r²SCAN single point with density of states (20 atoms, 176 k-points, 980-point k-mesh for the density of states): 80 s on 16 vCPUs (Intel Xeon)."]}}